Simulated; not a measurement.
{"formula": "LaOF", "space_group": "R-3m", "property": "point defect", "of": {"defect": "interstitial F"}, "method": {"name": "r²SCAN supercell at one k-point, searched from several starting structures in PBEsol, relaxed in VASP, given its energies by single points in our DFT code, corrected for its size, and set against HSE06's band edges", "program": "VASP 6.6.1 for the supercells' structures, with our DFT code for their energies, our DFT code for the band edges and the permittivity, and pydefect 0.10.1 for the correction", "known_error": "This sort of defect wasn't checked systematically, but donors' levels deeper than 0.1 eV were 0.4 eV from measured ones on average, and anion vacancies' 0.6 eV; formation energies were 0.5 eV off for Schottky and Frenkel pairs, nearly all in halides, and a like calculation of neutral oxygen vacancies was 0.8 eV off. All those tests but the oxygen vacancies' had VASP's energies for the supercells, and not our DFT code's. The cells weren't relaxed again in our DFT code, which would usually change the energies only slightly."}, "notes": ["Charges from +1 to −1 were calculated, in a supercell of 66 atoms whose images lie 10.7 Å apart. There, at one mean-value k-point, away from Γ, VASP relaxed nine defect structures with PBEsol, and then, with r²SCAN, the best at each charge that the defect held. A relaxation stops, often at its first step in the second functional, once it is predicted to gain under 4 meV more in the first or 8 meV in the second, and that gain is counted. One that runs out of steps may have up to 50 meV left. The size correction (after Kumagai and Oba) uses a static permittivity of 12.7 to 14.7 by axis.", "The remaining notes are on the crystal's structure and ground state.", "The gap in r²SCAN is typically 20 to 30% too narrow, by our tests."], "caution": "Some of these results are doubtful; see the notes after them.", "structure": {"cell": {"a": 4.049, "c": 20.224}, "sites": [["La", "6c", 0, 0, 0.2419], ["O", "6c", 0, 0, 0.1228], ["F", "6c", 0, 0, 0.3706]], "relaxed_in": "r²SCAN", "starting_structure": "a calculated one from the Materials Project"}, "values": {"host_band_gap_eV": 5.85, "stable_charges": [1, -1], "transition_levels": [{"charges": "+1/-1", "above_valence_band_eV": 1.32, "below_conduction_band_eV": 4.53}], "formation_energy_with_fermi_level_at_valence_band_top_eV": {"+1": 0.04, "-1": 2.69}, "formation_energy_with_fermi_level_in_mid_gap_eV": -0.24, "growth_for_these_energies": {"favours_the_defect": "most", "chemical_potentials_from_elements_at_0_K_eV": {"F": -3.33}, "in_equilibrium_with": ["O₂ gas at 1000 K and 1 bar", "solid LaF₃ from the Materials Project"]}, "opposite_growth": {"chemical_potentials_from_elements_at_0_K_eV": {"F": -6.34}, "in_equilibrium_with": ["elemental La", "solid La₂O₃ from the Materials Project"], "adds_to_formation_energy_eV": 3.01}}, "ground_state": {"method": "r²SCAN", "program": "our DFT code", "energy_above_hull_meV_per_atom": 0, "magnetic_order": "none"}, "notes_on_the_results": {"notes": ["Aligned by the mean electrostatic potential, HSE06's valence-band top lies 0.66 eV below r²SCAN's, and its conduction-band bottom 0.50 eV above r²SCAN's, whose gap is 4.69 eV with the supercell's settings. Unless it is said below, a deep level stays put while those edges move, so its depth changes by that edge's shift.", "The formation energies and levels are from single points in our DFT code with r²SCAN, at the same k-point, on the structures that VASP relaxed: the perfect cell's and the defect's at charges of +1, 0 and −1, and also as the trapped hole distorts it. The elements' energies are our DFT code's too, as the chemical potentials are. The structures, the spins, the orbitals that decide which states count and the relaxation that follows a capture are VASP's. So are r²SCAN's own gap and band edges above.", "The level (+1/−1) takes more than one electron at once (negative U), and there the charge 0 lies 0.34 eV higher with its hole self-trapped (and its self-interaction taken out).", "At a charge of −1, it has 6 O at 2.62 Å, 2 F at 2.67 to 2.71 Å and 6 La at 2.70 to 2.73 Å. At a charge of +1, it has 4 La at 2.53 to 2.61 Å, 3 O at 2.78 to 2.91 Å and 3 F at 2.80 to 2.82 Å, and one O atom has moved 2.8 Å away from it.", "From its element at 0 K, whatever else that would form, it costs 3.33 eV less.", "The following capture's numbers are only for information, and aren't settled, since one of its two states is never stable. At a charge of 0 the defect can capture an electron from the conduction-band bottom, which frees 4.87 eV. The atoms then move, by 3.3 amu^½ Å in mass-weighted distance, and give 1.57 eV to phonons, so the emission peaks at 3.30 eV. Of that relaxation, 0.42 eV is the correction for the cell's size, mostly for the ions' polarisation beyond it. The motion and its forces are only those within the cell. By the forces that set off that motion, the phonons' mean energy is 47 meV, and so the Huang–Rhys factor is 33. That makes the band 0.64 eV wide at half its height in the cold, and 0.75 eV at 300 K. The two states' parabolas cross 1.7 eV up, which is the classical barrier to capture without light. Any error in HSE06's gap passes into these energies. This capture is at the level (0/−1), 0.98 eV above the valence-band top and 4.87 eV below the conduction-band bottom. That isn't among the levels above, since the state at a charge of 0 misses being stable by 0.34 eV where it comes nearest. In that state the hole traps itself. 66% of its orbital is on one O, with 17% on one F and 8% on one La nearby. The O's 4 bonds to La, of 2.34 to 2.43 Å, lengthen by between 0.08 and 0.14 Å. Farther out, one F at 2.61 Å moves most, by 0.36 Å inwards.", "Much of the conduction-band bottom lies on La, whose 4f levels r²SCAN misplaces, so the defect's levels are less sure than usual.", "With the Fermi level at the valence-band top, the formation energy is 1.70 eV at a charge of 0. By these runs that charge is never stable.", "F₂ and O₂ are taken as no richer than at 1000 K and 1 bar, and all else is at 0 K. With the Fermi level less than 3.17 eV below the conduction-band bottom its energy is below zero, so it would form until it had pushed the Fermi level back.", "Only its likeliest places were calculated, so a lower one may have been missed. At a charge of +1 it has pushed one O so far that it may have taken that atom's site, and left that atom as the interstitial. The two may then cost less apart. Only the nearest neighbours are listed, so longer bonds may be left out. HSE06 often makes so wide a gap too narrow, by a few tenths of an eV or, in the widest, by over 2 eV, so levels may lie further from one edge or both than is given, and one just inside the true gap may be missed. The edges' error also passes into the formation energies of charged states, and of those with a shallow or localised carrier."]}, "run_times": {"this_property": ["Our DFT code, r²SCAN single point (6 atoms, 108 k-points): 5 s on 4 vCPUs (AMD EPYC).", "Our DFT code, HSE06 single point with band energies (6 atoms, 64 k-points, bands at 1 k-point): 16 s on 16 vCPUs (AMD EPYC).", "Our DFT code, r²SCAN single point with band energies (6 atoms, 196 k-points, bands at 4 k-points): 5 s on 4 vCPUs (AMD EPYC).", "Our DFT code, r²SCAN DFPT Γ-point phonons, permittivity and Born charges with their ground state (6 atoms, 108 k-points, further k-points of its own for the field's response): 23 s on 4 vCPUs (AMD EPYC).", "pydefect, finite-size charge corrections, 20 runs: 2 to 3 s each on 4 vCPUs, summing to 43 s.", "Our DFT code, r²SCAN single point, 5 runs (1 k-point): from 10 s (66 atoms) to 2.2 min (67 atoms, spin-polarised) on 4 vCPUs (Intel Xeon), summing to 5.2 min.", "Our DFT code, r²SCAN single point with band energies (6 atoms, 196 k-points, bands at 21 k-points): 11 s on 4 vCPUs (Intel Xeon).", "Its runs, timed or not, include those on the perfect crystal, and any on an element, but not those behind its hull of competing phases."]}}